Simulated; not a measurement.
{"formula": "Sr2NdBiO6", "space_group": "P2_1/c", "property": "orbital make-up of the electronic states", "method": {"name": "r²SCAN, with Löwdin's projections of the states", "program": "our DFT code", "known_error": "In our tests on 61 crystals, our DFT code and VASP agreed within 0.05 eV on a centre and 1 point on a share nine times in ten, but another choice of orbitals often changes a share by 10 to 60% of itself, and typically moves a centre by 0.1 eV, or by 0.3 for an early metal's d and 0.7 for a metal's p."}, "notes": ["Our DFT code projects the states on free atoms' orbitals, made orthogonal by Löwdin's method, and our own script averages over energy, so counts and shares are approximate.", "A shell's centre is the mean energy of the middle 80% of its filled states, over all its element's atoms, and its marks are the means around their 10% and 90% points. Its count includes its share of the bonds, so a formally empty shell has one too.", "What a shell has below the lowest energy that is counted, as in the 2s bands of N, O and F, is left out, so its count can be short.", "Energies are from the valence-band top, and states are counted down to −12 eV, or −17 for Bi 6s. A shell may have gaps between its marks, so its centre is a mean and needn't be a level. Weight in a distant band can pull a mark far out, and the centre too.", "The shares of the highest filled and the lowest empty state are means over any states that are degenerate with them. Those within 0.3 eV can differ, since a flatter band nearby can outweigh that state.", "The rest of the states lies in shells that aren't named, such as most elements' outer s, or in no orbital, as between the atoms. Most metals' empty p shells aren't projected on, so their neighbours' counts and shares take in part of that weight.", "The empty d shell of Sr is projected on for the shares, and not for the counts.", "The d shells of Sr and Nd are wide enough to take in part of the neighbours' states, so their weight in the filled states can be too high.", "These states are calculated without spin–orbit coupling, which would split Bi 6p.", "The remaining notes are on the crystal's structure and ground state.", "Nd is calculated as trivalent, with its 4f electrons held in the core, so their moment and levels are left out. Its PAW file is pslibrary's, regenerated with an added f projector that was set by agreement with VASP.", "The gap in r²SCAN is usually too narrow, but the 4f levels that are left out, above all Pr's and Tb's, can really lie inside a wide gap, and make the real one narrower still.", "The ground state's values with spin–orbit coupling are our DFT code's without it, plus the changes that VASP finds in r²SCAN, since our DFT code can't add it with our PAW files that hold 4f electrons in the core."], "caution": "The crystal's structure or ground state is in some doubt; see the notes after the results.", "structure": {"cell": {"a": 5.962, "b": 6.133, "c": 10.38, "beta": 124.77}, "sites": [["Sr", "4e", 0.263, 0.048, 0.7495], ["Nd", "2a", 0, 0, 0], ["Bi", "2d", 0.5, 0, 0.5], ["O", "4e", 0.1618, 0.0416, 0.2649], ["O", "4e", 0.2677, 0.6911, 0.0518], ["O", "4e", 0.3722, 0.217, 0.0583]], "relaxed_in": "r²SCAN", "starting_structure": "a measured one from the Crystallography Open Database"}, "values": {"filled_shells": {"Nd 5d": {"electrons_per_atom": 1.3, "centre_eV": -1.9, "lower_mark_eV": -3.6, "upper_mark_eV": -0.8}, "Bi 6s": {"electrons_per_atom": 1.0, "centre_eV": -7.95, "lower_mark_eV": -10.8, "upper_mark_eV": -7.8}, "Bi 6p": {"electrons_per_atom": 1.1, "centre_eV": -3.33, "lower_mark_eV": -3.7, "upper_mark_eV": -2.7}, "O 2p": {"electrons_per_atom": 5.1, "centre_eV": -1.23, "lower_mark_eV": -3.3, "upper_mark_eV": -0.3}}, "shares_within_0.3_eV_of_the_valence_band_top_percent": {"O 2p": 95, "Sr 4d": 2, "Nd 5d": 1, "the rest": 3}, "shares_within_0.3_eV_of_the_conduction_band_bottom_percent": {"O 2p": 42, "Bi 6s": 31, "Nd 5d": 16, "Sr 4d": 3, "the rest": 7}, "shares_of_the_highest_filled_state_percent": {"O 2p": 96, "Sr 4d": 1, "the rest": 3}, "shares_of_the_lowest_empty_state_percent": {"O 2p": 38, "Bi 6s": 32, "Nd 5d": 19, "Sr 4d": 4, "the rest": 7}}, "ground_state": {"method": "r²SCAN", "program": "our DFT code", "energy_above_hull_meV_per_atom": 0, "magnetic_order_without_4f_moments": "none"}, "notes_on_the_results": {"notes": ["The remaining notes are on the crystal's structure and ground state.", "Learned potentials relaxed some other structures of this formula and put them higher, and DFT didn't calculate them, so one may still be lower."]}, "run_times": {"this_property": ["Our DFT code, r²SCAN single point with density of states, 2 runs (20 atoms, 60 k-points, 630-point k-mesh for the density of states): 44 to 52 s each on 16 vCPUs (AMD EPYC).", "Of these, the runs added for the analysis of the shells (methods run: r²SCAN) used 14 vCPU-minutes.", "Of these, the runs added for the analysis of the band edges (methods run: r²SCAN) used 12 vCPU-minutes.", "A calculation may also rest on runs that weren't added for it."]}}